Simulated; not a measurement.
{"formula": "SnS2", "space_group": "P6_3/mmc", "property": "Bader charges", "method": {"name": "r²SCAN+rVV10, with Bader's analysis of the density", "program": "our DFT code", "known_error": "In our tests on over 100 crystals, our DFT code's and VASP's mean charges of an element differed by 0.01 e in the median, and by about 0.3 e at most, in perchlorates, where our DFT code's match a calculation with all the electrons."}, "notes": ["A Bader charge is not an oxidation state: in a salt it's usually smaller, and in an alloy it also counts how the atoms share the space.", "Our own script averages the atoms' charges, and gives any maximum of the density on a bond between two like atoms of a non-metal or metalloid to those atoms.", "The values leave out spin–orbit coupling.", "The remaining notes are on the crystal's structure and ground state.", "The gap in r²SCAN+rVV10 is typically 20 to 30% too narrow, by our tests."], "caution": "The crystal's structure or ground state is in some doubt; see the notes after the results.", "structure": {"cell": {"a": 3.652, "c": 13.408}, "sites": [["Sn", "2a", 0, 0, 0], ["S", "4f", "1/3", "2/3", 0.1095]], "relaxed_in": "r²SCAN+rVV10", "starting_structure": "a calculated one from the Open Quantum Materials Database"}, "values": {"mean_charges_e": {"Sn": 1.7, "S": -0.85}, "mean_basin_volumes_Å3": {"Sn": 14.3, "S": 30.1}}, "ground_state": {"method": "r²SCAN+rVV10", "program": "our DFT code", "energy_above_hull_meV_per_atom": 26, "magnetic_order": "none"}, "notes_on_the_results": {"notes": ["The basins leave out 4% of the cell, where the density is under 0.001 electrons per bohr³.", "The remaining notes are on the crystal's structure and ground state.", "The crystal's relaxation moved far from the starting structure.", "The crystal lies 26 meV per atom above another structure of this formula, a measured one (COD 7038079) in space group P-3m1."]}, "run_times": {"this_property": ["Our DFT code, r²SCAN+rVV10 single point with Bader charges (6 atoms, 300 k-points): 9 s on 4 vCPUs (AMD EPYC)."]}}